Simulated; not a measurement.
{"formula": "TmRu2", "space_group": "P6_3/mmc", "property": "magnetic ground state among collinear orders", "method": {"name": "r²SCAN", "program": "our DFT code", "known_error": "On metals with no moment on V to Ni or in an f shell in our tests, it told rightly whether a magnet has a net moment or is an antiferromagnet in 4 of 7, gave moments to 7 of 18 that have no magnetic order, and made weak magnets' moments several times too large. Its competing phases and elements may have used one too. Put on one zero, their energies agreed within 0.13 meV per atom in nine of ten, but about one magnetic run in fifty ended in another state."}, "notes": ["The moments are spins alone, and a site's is that within a sphere whose radius is about 0.4 of its atom's shortest bond.", "A label such as Ru1 counts that element's sites, in the structure's order.", "Tm is calculated as trivalent, with its 4f electrons held in the core, so their moment and levels are left out. Its PAW file is pslibrary's, regenerated with an added f projector that was set by agreement with VASP.", "This is the lowest state found from eight collinear starts."], "caution": "Some of these results are doubtful; see the notes after them.", "structure": {"cell": {"a": 5.182, "c": 8.835}, "sites": [["Tm", "4f", "1/3", "2/3", 0.0676], ["Ru", "2a", 0, 0, 0], ["Ru", "6h", 0.8289, 0.6578, 0.25]], "relaxed_in": "r²SCAN", "starting_structure": "a calculated one from the Materials Project"}, "values": {"magnetic_order_without_4f_moments": "ferromagnetic", "kind_of_order_is_decided_in_this_method": false, "net_moment_without_4f_moments_μB_per_formula_unit": 0.15, "magnetisation_without_4f_moments_T": 0.034, "site_moments_without_4f_moments_μB": {"Ru1": 0.07, "Ru2": 0.09}, "spin_polarisation_at_fermi_level_percent_without_4f_moments": -10}, "ground_state": {"method": "r²SCAN", "program": "our DFT code", "energy_above_hull_meV_per_atom": 0}, "notes_on_the_results": {"notes": ["Its moments are too faint for the states to be ranked, so the kind of order isn't decided.", "The polarisation is averaged over about 0.1 eV, and is negative since it favours the minority spin.", "Learned potentials relaxed some other structures of this formula and put them higher, and DFT didn't calculate them, so one may still be lower.", "DFT often gives a metal weak moments, outside its 4f shells, that the real one lacks, so this one's may not be real."]}}